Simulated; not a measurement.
{"step": "Al(CH2CHCH2)(C2H5)* → Al(CH2CHCH2)* + C2H5*", "face": "IrAl(110)", "about": "Part of a network of reactions for the thermal atomic layer deposition of IrAl on itself. The slab was cut from the crystal at rev-vdW-DF2's lattice (a = 3.006 Å), and is 6.5 Å thick, with its lowest 50% of atoms held and Al and Ir outermost. In rev-vdW-DF2 it had the lowest surface energy, by only 1 to 3%, of 8 endings of 5 low-index faces that aren't polar, each in its smallest cell, at chemical potentials midway between those of the film's equilibria with its two neighbouring solids. In rev-vdW-DF2's tests of this slab with Cl, CO and an adatom, a finer k-mesh than the energies' moved an energy of adsorption by up to 0.04 eV (2.2%), a wider cell (where the site was the same) by 0.02 eV (1.0%), and more held layers by 0.08 eV (4.1%), where the percentages are of those energies' mean size.", "method": "Plane-wave PAW DFT in our DFT code. rev-vdW-DF2 made the structures and vibrations, from starts that learned potentials proposed, and r²SCAN+rVV10, optB88-vdW and RPBE are single points on those structures. optB88-vdW is close kin to rev-vdW-DF2, so their agreement shows little, and RPBE has no dispersion, so it binds large fragments too weakly. A star marks what is adsorbed. Each fragment is alone in its cell on a clean face, where a film that grows is crowded and rough. Energies are electronic, with no zero-point energy unless they say so. The slab is Al32Ir32, with its lowest 32 atoms held, in a cell of 1.02 nm² by 25 Å, with a dipole correction. Its k-mesh is 2×2 shifted for structures and 3×3 for energies, which are extrapolated from a Gaussian smearing of 0.2 eV. Each energy had a search for lower electronic states. rev-vdW-DF2's also tested for a magnet, and the other methods have spin only where it found one. Wavenumbers are with the slab held still, so by the reduced mass the stretch of a bond to one of its atoms is too low, by up to about half where that atom is much the lighter. Reactants and products are each at their lowest found, and apart, from runs that aren't among those timed here. Atoms count as bonded within 1.22 times the sum of their covalent radii plus 0.1 Å, and hollows of different stacking aren't told apart.", "search": "The learned potential PET-MAD began 18 scans and 40 guesses with the bonds half made, and refined the lowest, which it also tried at 24 other places. Another learned potential climbed from 32 copies of the lowest tops. DFT tried 2 of the lowest paths, and a lower one may exist. Moves between sites and conformers are taken to be faster than the step. One calculator jumped between all these structures, which is the likely cause of any warning on its trajectory's energy.", "known_errors": ["Against 15 barriers of small molecules on Ru, Rh, Ir and NiAl, derived from measurements (three are those of functionals that match molecular beams, one of them RPBE), the mean absolute error was 0.41 eV (46% of the mean size) in rev-vdW-DF2, 0.50 (55%) in r²SCAN+rVV10, 0.35 (39%) in optB88-vdW and 0.16 (18%) in RPBE. On average rev-vdW-DF2 put the 7 from the gas 0.56 eV (77%) too low, the 5 splittings on the surface 0.29 eV (31%) too low and the 3 recombinations 0.28 eV (22%) too high. In rev-vdW-DF2, 29 differences between them of over 0.2 eV (0.87 on average) were 58% off, and 86% had the right sign. So rev-vdW-DF2 missed our pass mark (0.2 eV and 25%, with differences under 50% off and 85% right in sign). RPBE met it. Trends between faces are barely tested. No measured case had a halogen, a precursor or a large ligand, or was on Mo or a silicide.", "In all 26 whole reactions that were checked against tabulated enthalpies (of metal halides, carbonyls and RuO₄), all four methods put the way from the gaseous precursor to the film too far uphill, by a mean 1.6 to 1.9 eV a molecule (47% to 57% of the mean size). Their spread doesn't show this error, and how it's shared among the steps is unknown.", "A random 162 steps were searched again on PET-MAD alone, about three times as hard and from another seed. In rev-vdW-DF2 its top was over 0.1 eV lower (about 14% of a typical barrier) in 24, and that much higher in 11. Only 10 of the lower ones were converged saddles that lead to the products, and those were at most 0.5 eV lower.", "As a test of the program alone, VASP made r²SCAN+rVV10 single points on the same structures for 1099 steps of smaller fragments without spin. Its barriers differed from our DFT code's by a mean 0.004 eV (0.6% of their mean size), and by at most 0.03."], "outcome": "The top is a saddle that was converged on DFT's forces, with a negative curvature along its mode. DFT relaxations from its two sides gave the structures before and after it. Those could stop at 0.05 eV/Å, so either may be a shelf and no true minimum.", "top_above_the_reactants_eV": {"rev-vdW-DF2": 0.9, "r²SCAN+rVV10": 1.01, "optB88-vdW": 0.91, "RPBE": 1.08, "range": "0.18 eV, 18% of their mean size (0.11 eV without RPBE)"}, "reaction_energy_eV": {"rev-vdW-DF2": 0.37, "r²SCAN+rVV10": 0.42, "optB88-vdW": 0.4, "RPBE": 0.5, "range": "0.13 eV, 31% of their mean size (0.05 eV without RPBE)", "signs": "agree"}, "rates": {"about": "By transition-state theory, at kT/h over the highest in free energy of the top and the two sides, with no tunnelling, diffusion or count of equivalent paths. Where two fragments meet, a constant is per site, and is to be multiplied by both coverages. The adsorbate's atoms vibrate harmonically on a rigid slab, with imaginary modes and those under 50 cm⁻¹ raised to that, which understates the entropy of what is loosely bound.", "°C": [200, 300, 400], "forward": {"rev-vdW-DF2_zero_point_change_to_the_top_eV": -0.02, "rev-vdW-DF2_prefactor_over_the_top_at_300_°C_per_s": "1.6e+12", "log10_rate_constant_per_s": {"rev-vdW-DF2": [2.8, 4.5, 5.6], "r²SCAN+rVV10": [1.6, 3.5, 4.8], "optB88-vdW": [2.7, 4.3, 5.5], "RPBE": [0.8, 2.8, 4.2], "range": [2.0, 1.7, 1.4], "range_without_RPBE": [1.2, 1.0, 0.8]}}, "backward": {"rev-vdW-DF2_zero_point_change_to_the_top_eV": -0.03, "rev-vdW-DF2_prefactor_over_the_top_at_300_°C_per_s": "1.9e+12", "log10_rate_constant_per_s": {"rev-vdW-DF2": [7.0, 7.9, 8.6], "r²SCAN+rVV10": [6.3, 7.4, 8.1], "optB88-vdW": [7.2, 8.1, 8.7], "RPBE": [6.4, 7.4, 8.2], "range": [0.9, 0.7, 0.6], "range_without_RPBE": [0.9, 0.7, 0.6]}}}, "in_rev-vdW-DF2": {"apart": {"Al(CH2CHCH2)(C2H5)*": "Al to 2 Al and 2 Ir; C to 1 Al; C to 1 Ir (×2)", "Al(CH2CHCH2)*": "Al to 1 Al and 2 Ir; C to 1 Ir (×2)", "C2H5*": "C to 1 Ir"}, "along_the_path": {"before": {"eV_against_the_top_on_the_structures_mesh": -0.25, "parting_Al1–C2_Å": 2.26, "bonded": "Al to 1 Al and 2 Ir; C to 1 Ir (×3)"}, "top": {"eV_against_the_top_on_the_structures_mesh": 0.0, "parting_Al1–C2_Å": 2.95, "bonded": "Al to 2 Al and 1 Ir; C to 1 Ir (×3)"}, "after": {"eV_against_the_top_on_the_structures_mesh": -0.51, "parting_Al1–C2_Å": 4.47, "bonded": "Al to 1 Al and 2 Ir; C to 1 Ir (×3)"}}, "at_the_top": {"bonds_to_the_slab_Å": {"Al1–Ir(s)": [2.31], "Al1–Al(s)": [2.89, 3.08], "C2–Ir(s)": [2.17], "C9–Ir(s)": [2.19], "C12–Ir(s)": [2.31]}, "own_bonds_Å": {"C2–C5": 1.53, "C9–C12": 1.43, "Al1–C14": 1.99, "C12–C14": 1.51}, "bader_charge_e": 0.64, "bader_charges_e": {"Al1": 1.78, "C2": -0.12, "C5": 0.02, "C9": -0.14, "C12": -0.1, "C14": -0.65}, "work_function_eV": {"clean": 5.22, "with_it": 4.03}, "d_band_centre_of_the_bonded_atoms_when_clean_eV": -1.69, "largest_move_of_a_slab_atom_Å": 0.26, "wavenumbers_cm-1": "36i 54 97 109 114 142 185 224 240 289 290 344 378 431 446 606 640 651 792 871 889 920 949 972 994 1011 1055 1145 1150 1186 1196 1343 1345 1372 1385 1428 1439 1441 2500 2897 2908 2926 2955 2962 2965 2974 2990 3043", "structure_Å": "Al1 0.00 0.00 1.96; C2 2.36 1.77 2.16; H3 1.76 0.90 2.58; H4 3.37 1.46 2.46; C5 1.97 3.02 2.94; H6 0.94 3.35 2.73; H7 2.06 2.86 4.03; H8 2.64 3.85 2.67; C9 -3.57 2.08 2.08; H10 -4.00 3.07 2.30; H11 -4.20 1.26 2.45; C12 -2.15 1.92 2.19; H13 -1.59 2.86 2.23; C14 -1.51 0.81 2.98; H15 -2.21 -0.03 3.13; H16 -1.23 1.20 3.98; Al(s) -2.14 -0.70 -0.13; Al(s) -0.34 1.90 -0.20; Ir(s) 0.50 -0.66 -0.19; Ir(s) 2.23 1.83 -0.01; Ir(s) -2.90 1.81 0.01"}}, "run_times": ["a search for a fragment's poses with the learned potential PET-MAD (80 atoms): 885 s on 16 vCPUs (AMD EPYC).", "a search for a step's saddles with the learned potential PET-MAD (80 atoms): 1,860 s on 16 vCPUs (Intel Xeon).", "rev-vdW-DF2 search for a saddle and its ends in our DFT code, with the learned potential PET-MAD choosing the steps (80 atoms): 365 s on 16 vCPUs (AMD EPYC).", "rev-vdW-DF2 relaxation of a slab in our DFT code (64 atoms): 18 s on 16 vCPUs (AMD EPYC).", "rev-vdW-DF2 single point on a slab in our DFT code, with a search for lower electronic states, 3 runs (64 to 80 atoms): 13 to 172 s each on 16 vCPUs (AMD EPYC).", "r²SCAN+rVV10 single point on a slab in our DFT code, with a search for lower electronic states, 2 runs (64 to 80 atoms): 79 to 177 s each on 16 vCPUs (AMD EPYC, Intel Xeon).", "optB88-vdW single point on a slab in our DFT code, with a search for lower electronic states, 2 runs (64 to 80 atoms): 30 to 106 s each on 16 vCPUs (AMD EPYC, Intel Xeon).", "RPBE single point on a slab in our DFT code, with a search for lower electronic states, 2 runs (64 to 80 atoms): 19 to 27 s each on 16 vCPUs (AMD EPYC).", "searches for saddles and their ends with a learned potential, and not DFT (80 atoms): 24 s on one shared H100.", "rev-vdW-DF2 force constants of an adsorbate by finite differences in our DFT code, 3 runs (80 atoms): 328 to 499 s each on 16 vCPUs (AMD EPYC, Intel Xeon)."]}